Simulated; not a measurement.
{"material": "amorphous Si₆₀N₄₀ at 2.742 g/cm³", "family": "covalent amorphous films", "design": {"base": "Si", "second": "N", "second_percent": 40, "third": null, "third_percent": 0, "fourth": null, "fourth_percent": 0, "packing": 100}, "nominal_atomic_percent": {"N": 40.0, "Si": 60.0}, "method": "One cell of this glass, which learned potentials quenched from the melt and DFT then relaxed. One cell's values scatter about the glass's. Springs hindered gas molecules from forming while it was hot, and where there is Si they also hinder any O from bonding to C or H. The density is an input. So fast a quench leaves far more dangling bonds than a real film has, and the composition may really crystallise or unmix. VASP then calculated the cells in r²SCAN+rVV10 at one k-point, without spin. A cell counts as relaxed if no force is over 0.15 eV/Å. A learned potential proposes how the ions follow a strain or a field, and directions in which it slides are pinned. That can leave one cell's modulus a fifth too high. The moduli are Voigt's averages, an upper bound. Neighbours are counted within 0.4 Å of the sum of their covalent radii but not across four-membered rings, and their means are over the atoms other than hydrogen. The mean bond length averages each kind of bond's median, and leaves out bonds to hydrogen. The formation energy is from the elements' crystals and molecules, whose runs had their own cutoff and k-meshes, with no correction. The electrons' responses are plain r²SCAN's. The spectrum is of independent electrons on a finer mesh, with the empty bands raised by HSE06's shift. The index is at 633 nm, from ε∞ in a finite field, with that spectrum's dispersion. A defect's absorption can pull a cell's index below √ε∞.", "check_against_measurements": {"summary": "Against measurements on deposited films, at their measured densities, this method's mean error, and its root-mean-square error in a change, were: Young's modulus 15% high and 31% (9 cases, and 4 with no value); index 31% high and 76% (10 cases, and 7 with no value); dielectric constant κ 4% low and 23% (13 cases, and 1 with no value). Over amorphous materials of all sorts, they were 1% high and 2% for 50 bond lengths, and 1% high and 13% for 53 coordination numbers. The index did no better than predicting no change. No formation energy or thermal conductivity was compared.", "properties": {"Young's modulus": {"bar": "missed, with an error in a change of 31%, against a bar of 22% and 143% for predicting no change", "least_change_taken_as_resolved": "37%"}, "dielectric constant κ": {"bar": "missed, with an error in a change of 23%, against a bar of 15% and 40% for predicting no change", "least_change_taken_as_resolved": "27%"}, "mean bond length": {"bar": "missed, with an error in a change of 2.7% among films, against a bar of 2% and 22% for predicting no change", "least_change_taken_as_resolved": "4%"}, "mean coordination number": {"bar": "missed, with an error in a change of 13% (15% among films), against a bar of 10% and 69% for predicting no change", "least_change_taken_as_resolved": "17%"}}, "failed": {"refractive index": "an error in a change of 76%, against a bar of 3.5% and 18% for predicting no change"}}, "atoms_in_the_cell": {"N": 40, "Si": 60}, "density_g_per_cm3": 2.742, "youngs_modulus_gpa": 200.346, "mean_coordination": 3.62, "mean_bond_length_angstrom": 1.954, "formation_energy_ev_per_atom": -0.648, "pressure_gpa": -0.594, "static_dielectric_constant": 12.185, "refractive_index": 3.011, "bulk_modulus_gpa": 133.811, "shear_modulus_gpa": 80.109, "electronic_dielectric_constant": 8.245, "hse06_gap_between_levels_at_gamma_ev": 0.831, "failures": [], "structure_from_the_learned_potential": {"cubic_cell_side_angstrom": 11.079, "positions_angstrom": {"N": [[3.629, 2.081, 3.206], [5.795, 0.811, 4.368], [5.921, 5.336, 9.786], [3.413, 8.808, 6.455], [7.62, 7.553, 9.679], [9.894, 10.726, 6.843], [5.462, 9.468, 9.169], [5.463, 7.136, 7.628], [3.07, 0.539, 5.394], [6.383, 9.621, 2.637], [2.801, 8.253, 9.227], [4.063, 1.861, 7.518], [3.823, 6.214, 5.446], [3.393, 6.336, 0.406], [1.452, 10.069, 7.197], [3.372, 4.868, 3.025], [5.744, 8.406, 5.085], [2.9, 3.459, 0.791], [5.586, 2.45, 1.171], [3.096, 0.667, 1.08], [3.948, 10.196, 3.334], [7.594, 0.264, 8.42], [4.306, 7.525, 2.856], [10.775, 10.792, 4.205], [7.279, 10.303, 0.01], [1.53, 5.023, 7.187], [7.963, 10.216, 4.837], [9.583, 9.615, 9.277], [5.909, 7.657, 0.586], [4.453, 4.521, 7.465], [6.172, 3.509, 3.715], [0.672, 10.705, 10.905], [3.733, 9.175, 0.578], [3.116, 11.012, 9.504], [7.62, 8.882, 7.274], [1.145, 1.759, 7.027], [1.51, 9.752, 2.367], [5.477, 1.155, 9.888], [2.889, 3.394, 5.484], [6.673, 2.998, 8.054]], "Si": [[2.433, 10.054, 5.73], [10.431, 11.042, 9.842], [5.108, 8.913, 3.53], [3.09, 10.199, 1.834], [2.687, 5.091, 1.419], [10.44, 7.866, 0.867], [0.335, 3.026, 3.082], [6.824, 3.104, 2.191], [9.336, 7.996, 9.8], [0.257, 7.271, 4.3], [4.284, 7.618, 1.11], [10.249, 6.651, 8.198], [7.077, 4.088, 9.369], [7.438, 8.752, 5.544], [6.666, 5.167, 3.815], [4.619, 7.642, 6.19], [3.831, 9.484, 9.884], [6.426, 10.82, 9.644], [7.047, 10.949, 3.556], [4.809, 5.798, 8.57], [0.146, 10.08, 1.342], [2.957, 6.569, 9.77], [6.318, 2.369, 4.991], [0.962, 9.539, 4.022], [8.566, 2.079, 5.518], [3.946, 1.413, 9.156], [0.098, 3.813, 10.305], [0.822, 6.767, 6.613], [6.519, 8.231, 8.461], [6.982, 8.971, 1.146], [8.692, 10.108, 7.89], [8.659, 5.046, 7.849], [9.421, 11.056, 5.225], [5.289, 3.027, 7.073], [8.421, 1.339, 2.388], [4.124, 0.667, 4.059], [7.975, 1.858, 7.794], [2.151, 8.526, 7.636], [1.032, 5.507, 8.992], [8.58, 7.498, 2.162], [6.799, 6.461, 10.79], [6.527, 2.199, 10.785], [2.694, 3.405, 3.747], [10.153, 3.696, 4.97], [0.317, 0.227, 7.6], [0.599, 6.174, 2.001], [7.97, 5.211, 1.491], [9.827, 3.143, 8.542], [2.753, 1.855, 6.402], [10.63, 0.782, 2.798], [3.867, 2.173, 1.508], [8.383, 0.646, 0.172], [0.35, 3.356, 6.907], [4.369, 6.045, 3.784], [3.171, 4.855, 6.381], [10.324, 4.371, 1.434], [8.448, 5.276, 5.398], [2.089, 0.594, 10.743], [2.23, 2.828, 10.321], [9.007, 7.338, 4.509]]}}, "structure_relaxed_by_dft": {"cubic_cell_side_angstrom": 11.079, "positions_angstrom": {"N": [[3.641, 2.089, 3.205], [5.809, 0.807, 4.351], [5.894, 5.33, 9.792], [3.422, 8.821, 6.464], [7.626, 7.53, 9.686], [9.909, 10.706, 6.839], [5.476, 9.471, 9.172], [5.458, 7.133, 7.634], [3.071, 0.549, 5.378], [6.391, 9.623, 2.638], [2.816, 8.252, 9.238], [4.06, 1.869, 7.506], [3.754, 6.246, 5.472], [3.383, 6.349, 0.404], [1.468, 10.078, 7.208], [3.332, 4.884, 3.046], [5.755, 8.4, 5.089], [2.924, 3.474, 0.795], [5.592, 2.424, 1.153], [3.072, 0.676, 1.09], [3.958, 10.195, 3.338], [7.609, 0.267, 8.4], [4.31, 7.521, 2.861], [10.788, 10.762, 4.189], [7.29, 10.301, 0.009], [1.504, 5.001, 7.201], [7.97, 10.213, 4.853], [9.578, 9.619, 9.28], [5.907, 7.669, 0.567], [4.45, 4.52, 7.445], [6.183, 3.501, 3.679], [0.685, 10.737, 10.889], [3.74, 9.187, 0.58], [3.138, 11.02, 9.502], [7.626, 8.864, 7.279], [1.131, 1.757, 7.011], [1.541, 9.729, 2.375], [5.51, 1.176, 9.852], [2.866, 3.394, 5.483], [6.671, 2.992, 8.025]], "Si": [[2.452, 10.064, 5.727], [10.406, 11.059, 9.854], [5.114, 8.908, 3.533], [3.102, 10.203, 1.838], [2.674, 5.101, 1.429], [10.449, 7.928, 0.877], [0.324, 3.017, 3.072], [6.845, 3.111, 2.16], [9.333, 8.003, 9.817], [0.251, 7.262, 4.295], [4.293, 7.626, 1.114], [10.246, 6.655, 8.218], [7.054, 4.09, 9.358], [7.46, 8.727, 5.54], [6.593, 5.187, 3.855], [4.62, 7.647, 6.193], [3.851, 9.496, 9.895], [6.445, 10.829, 9.634], [7.068, 10.942, 3.562], [4.8, 5.789, 8.558], [0.196, 10.1, 1.339], [2.952, 6.563, 9.771], [6.319, 2.371, 4.957], [0.987, 9.523, 4.027], [8.571, 2.054, 5.511], [3.971, 1.424, 9.148], [0.126, 3.788, 10.33], [0.809, 6.753, 6.637], [6.524, 8.222, 8.469], [7.0, 8.965, 1.148], [8.692, 10.097, 7.878], [8.656, 5.048, 7.855], [9.443, 11.039, 5.221], [5.288, 3.027, 7.037], [8.417, 1.316, 2.391], [4.137, 0.671, 4.052], [7.996, 1.867, 7.798], [2.162, 8.537, 7.651], [1.016, 5.498, 9.024], [8.605, 7.479, 2.146], [6.803, 6.438, 10.809], [6.554, 2.21, 10.776], [2.671, 3.398, 3.742], [10.119, 3.692, 4.965], [0.316, 0.223, 7.609], [0.572, 6.188, 1.984], [7.886, 5.244, 1.571], [9.821, 3.146, 8.582], [2.748, 1.857, 6.393], [10.611, 0.758, 2.79], [3.885, 2.168, 1.507], [8.362, 0.658, 0.175], [0.314, 3.346, 6.904], [4.36, 6.039, 3.823], [3.149, 4.854, 6.381], [10.287, 4.379, 1.429], [8.397, 5.261, 5.4], [2.097, 0.621, 10.728], [2.308, 2.857, 10.312], [8.989, 7.306, 4.502]]}}, "run_times": ["melt and quenches on learned NEPs in LAMMPS, and an anneal on PET-MAD-S 1.6, 6 runs (100 atoms): 3,651 to 5,618 s each on 4 vCPUs (AMD EPYC).", "r²SCAN+rVV10 relaxation in VASP, 6 runs (100 atoms): 301 to 710 s each on 16 vCPUs (AMD EPYC, Intel Xeon).", "r²SCAN response to a field in VASP, 4 runs (100 atoms): 915 to 2,696 s each on 16 vCPUs (AMD EPYC, Intel Xeon).", "r²SCAN+rVV10 force constants in VASP, 4 runs (100 atoms): 397 to 800 s each on 16 vCPUs (AMD EPYC, Intel Xeon).", "r²SCAN+rVV10 elastic constants in VASP, 6 runs (100 atoms): 560 to 1,632 s each on 16 vCPUs (AMD EPYC, Intel Xeon).", "HSE06 levels in VASP, 4 runs (100 atoms): 105 to 241 s each on 16 vCPUs (AMD EPYC, Intel Xeon).", "r²SCAN optical spectrum in VASP, 4 runs (100 atoms): 375 to 1,120 s each on 16 vCPUs (AMD EPYC, Intel Xeon).", "r²SCAN response to a field in VASP (again, by damped steps, as the Born charges had missed their sum rule) (100 atoms): 8,313 s on 16 vCPUs (AMD EPYC)."]}